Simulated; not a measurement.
{"formula": "SrY2O4", "space_group": "Pnma", "property": "lattice thermal conductivity", "of": {"temperature_K": 600}, "method": {"name": "the phonons' Boltzmann equation with three-phonon, four-phonon and isotope scattering, and wave-like tunnelling between branches, on forces from r²SCAN", "program": "The DFT code, phono3py 4.13 and FourPhonon 1.3, with our own scripts for the force constants", "known_error": "In our test of r²SCAN near 300 K on 7 crystals with such strongly damped phonons, it was typically a factor of 1.4 from the measured value, and mostly too low."}, "notes": ["The conductivity is a mean over directions, for the perfect lattice as it is at 0 K, whether or not that survives to this temperature.", "The force constants were fitted to the forces in 50 randomly displaced supercells, with Born charges found by perturbation theory with r²SCAN.", "The strongest bonds set the cubic forces' share, which says little of a loosely held atom.", "The carriers' medians are weighted by the heat that each mode carries, and that of the free path needn't be the product of the other two. These medians follow whichever modes still carry the heat, so more scattering can raise them.", "The carriers' speed along a direction is only its part that way, and the figures that name no direction are of the mean.", "Branches are counted from the lowest at each wavevector.", "The phonons' mesh has 195 wavevectors, and a listed mode's share of the heat is that of all its equivalent wavevectors together. The modes nearest Γ also stand for the longer waves that the mesh misses, so their shares, and those of the lowest frequencies, depend on the mesh. The four-phonon rates are sampled at random, so the lifetime and share of a mode that is scattered mostly that way can be far off.", "Tunnelling between branches is in the conductivity, and is left out of the shares of the heat and of the medians. Tunnelling isn't calculated again for any figure in grains, with one isotope or without four-phonon scattering.", "The grains' walls are taken to scatter every phonon.", "Wavevectors q are in the reciprocal axes of the conventional cell.", "The remaining notes are on the crystal's structure and ground state.", "The gap in r²SCAN is typically 20 to 30% too narrow, by our tests."], "caution": "Some of these results are doubtful; see the notes after them.", "values": {"conductivity_W_per_m_K": 2.3, "conductivity_by_axis_W_per_m_K": {"a": 1.8, "b": 3.5, "c": 1.7}, "isotopically_pure_conductivity_W_per_m_K": 2.3, "conductivity_in_100_nm_grains_W_per_m_K": 2.1, "lattice_thermal_diffusivity_mm2_per_s": 0.87, "isochoric_heat_capacity_MJ_per_m3_K": 2.7, "heat_carriers": {"median_free_path_nm": 8.5, "median_speed_km_per_s": 3.1, "median_lifetime_ps": 2.6, "percent_of_heat_capacity_that_carries_half_the_heat": 0.92}, "heat_carriers_along_the_best_direction": {"median_speed_km_per_s": 2.2, "median_lifetime_ps": 1.3, "percent_of_heat_capacity_that_carries_half_the_heat": 1.9}, "heat_carriers_along_the_worst_direction": {"median_speed_km_per_s": 2.4, "median_lifetime_ps": 5.6, "percent_of_heat_capacity_that_carries_half_the_heat": 0.18}, "frequency_below_which_heat_is_carried_cm-1": {"50%": 70, "90%": 217}, "percent_of_heat_by_frequency_cm-1": {"0 to 50": 28, "50 to 100": 35, "100 to 150": 15, "150 to 200": 10, "200 to 250": 4, "250 to 300": 2, "over 300": 5}, "percent_of_heat_by_branch": {"1": 18, "2": 22, "3": 12, "4": 3, "5": 5, "6": 2, "7 to 84": 38}, "modes_that_carry_the_most_heat": [{"branch": 3, "at": "q = (0, 1/13, 0)", "equivalent_wavevectors": 2, "frequency_cm-1": 54, "speed_km_per_s": 6.8, "lifetime_ps": 9.8, "percent_of_heat": 4.7}, {"branch": 2, "at": "q = (1/5, 1/13, 1/3)", "equivalent_wavevectors": 8, "frequency_cm-1": 51, "speed_km_per_s": 3.5, "lifetime_ps": 8.4, "percent_of_heat": 3.7}, {"branch": 3, "at": "q = (1/5, 1/13, 0)", "equivalent_wavevectors": 4, "frequency_cm-1": 62, "speed_km_per_s": 6.1, "lifetime_ps": 4.6, "percent_of_heat": 3.0}, {"branch": 2, "at": "q = (0, 1/13, 1/3)", "equivalent_wavevectors": 4, "frequency_cm-1": 46, "speed_km_per_s": 3.4, "lifetime_ps": 11, "percent_of_heat": 2.8}, {"branch": 1, "at": "q = (0, 0, 1/3)", "equivalent_wavevectors": 2, "frequency_cm-1": 31, "speed_km_per_s": 3.2, "lifetime_ps": 16, "percent_of_heat": 2.3}, {"branch": 2, "at": "q = (1/5, 0, 0)", "equivalent_wavevectors": 2, "frequency_cm-1": 22, "speed_km_per_s": 3.3, "lifetime_ps": 25, "percent_of_heat": 2.3}, {"branch": 1, "at": "q = (1/5, 1/13, 0)", "equivalent_wavevectors": 4, "frequency_cm-1": 35, "speed_km_per_s": 3.4, "lifetime_ps": 11, "percent_of_heat": 2.1}, {"branch": 2, "at": "q = (1/5, 1/13, 0)", "equivalent_wavevectors": 4, "frequency_cm-1": 37, "speed_km_per_s": 3.6, "lifetime_ps": 9.1, "percent_of_heat": 2.1}], "heat_capacity_weighted_anharmonic_linewidth_percent_of_frequency": 5.6, "cubic_forces_at_classical_thermal_displacements_percent_of_harmonic": 20, "four_phonon_percent_of_heat_carrying_phonons_scattering": 17, "tunnelling_percent_of_conductivity": 26}, "structure": {"cell": {"a": 10.073, "b": 3.409, "c": 11.921}, "sites": [["Sr", "4c", 0.2472, 0.25, 0.1496], ["Y", "4c", 0.0769, 0.25, 0.3879], ["Y", "4c", 0.0771, 0.25, 0.8895], ["O", "4c", 0.075, 0.25, 0.5774], ["O", "4c", 0.2886, 0.25, 0.825], ["O", "4c", 0.3743, 0.25, 0.5199], ["O", "4c", 0.4855, 0.25, 0.2839]], "relaxed_in": "r²SCAN", "starting_structure": "a measured one from the Crystallography Open Database"}, "ground_state": {"method": "r²SCAN", "program": "dft", "energy_above_hull_meV_per_atom": 0, "magnetic_order": "none"}, "notes_on_the_results": {"notes": ["The conductivity would be 18% higher without four-phonon scattering, and 1% lower in the relaxation-time approximation.", "Our own correction for the longest sound waves, which phono3py's mesh samples poorly, gives 11% of the conductivity.", "At 600 K its phonons are strongly damped. Heat then also shifts their frequencies, which is left out, and can change the value by a third or more.", "A separate calculation of its harmonic spectrum, by frozen waves, found no imaginary mode at its own wavevectors."]}, "run_times": {"this_property": ["Drawing of randomly displaced supercells: 2 s on 4 vCPUs (AMD EPYC).", "r²SCAN single point, 54 runs: from 11 s (140 atoms, 1 k-point) to 80 s (140 atoms, 4 k-points) on 16 vCPUs, summing to 26 min.", "r²SCAN DFPT permittivity and Born charges with their ground state (28 atoms, 24 k-points, 24-point k-mesh for the field's response in a reduced basis): 5.2 min on 16 vCPUs (AMD EPYC).", "phono3py and FourPhonon, phonon Boltzmann transport with three-phonon scattering and randomly sampled four-phonon processes, after a fit of force constants to given forces (28 atoms, 195 three-phonon q-points): 6.2 min on 16 vCPUs (Intel Xeon).", "Together these used 9.9 vCPU-hours."]}}